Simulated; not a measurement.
{"material": "Pt(001) on MgO(110) (rock salt structure)", "family": "metal films on oxides and halides", "design": {"metal": "Pt(001)", "substrate": "MgO(110)"}, "interface": "Pt(001) on MgO(110) (rock salt structure)", "metal_structure": "fcc", "model": "A clean film on a clean face, at 0 K. It is strained to a common cell with at least six of its atoms to a layer, and never to a smaller one or a multiple of that, even where the two lattices match, so it usually meets the face at many different sites. The work of adhesion is the work to part them, or twice the metal's surface energy if that is less. The contact angle follows from it by the Young–Dupré equation.", "method": "r²SCAN+rVV10 with PAW at 450 eV, in the DFT code. The learned potential PET-MAD searched for the face's reconstruction and the film's placing, and DFT relaxed the lowest that it found, with the ceramic's lower half held and the film's outer layers rigid. There is no dipole correction. Each material's crystal and surface energy, and an insulator's band edges, were calculated once beforehand, and aren't among this design's timed runs.", "check_against_measurements": {"summary": "The work of adhesion was compared with published wetting, mostly read at second hand (Harding 1970, Ogino 1973, Li 1992, Gladkikh 2015, and others). Nearly all is of liquid drops, whose works were divided by 0.78, the median ratio of the liquids' measured tensions to the calculated surface energies. On 46 pairs, changes were 0.73 J/m² off, against 0.84 for predicting none, but changes of substrate alone were no better than predicting none, and Fe, Co and Ni on silica came out about 1 J/m² too low. So the least change is supported only for a change of metal. A single contact angle, fitted to all pairs, does better, at 0.60. Pairs that reacted in the laboratory were left out, though some are allowed here, such as Ti on MgO. The angle was not scored, and the height and the barrier are unchecked. Three pairs that were found later, on Y₂O₃ and BaTiO₃, were missed by 0.4 to 0.6 J/m², and leave those figures nearly as they are. Only 16 of the listed crystals were compared, so the rest are unchecked, as are films of Sb, Bi and compounds.", "properties": {"work of adhesion": {"bar": "missed, with an error in a change of 0.73 J/m² where at most 0.45 was allowed, and 73% of signs right where 80% were needed", "least_change_taken_as_resolved": "0.8 J/m²"}}, "failed": {"a work of adhesion's change between two substrates": "an error in a change of 0.68 J/m², against a bar of 0.45 and 0.60 for predicting no change"}}, "work_of_adhesion_J_per_m2": 2.05, "work_to_part_J_per_m2": 2.05, "work_to_part_before_sides_relax_J_per_m2": 2.4, "work_to_part_by_PET_MAD_J_per_m2": 1.49, "contact_angle_degrees": 100, "metal_surface_energy_J_per_m2": 2.5, "ceramic_surface_energy_mean_of_both_faces_J_per_m2": 2.67, "first_layer_above_highest_ceramic_atom_angstrom": 2.16, "first_layer_to_nearest_ceramic_atom": {"Pt–O": {"least_angstrom": 2.1, "mean_angstrom": 2.67}, "Pt–Mg": {"least_angstrom": 2.57, "mean_angstrom": 2.72}}, "in_the_top_angstrom_of_a_cell_of_the_bare_face": "1 O and 1 Mg", "area_angstrom2": 74.7, "film_principal_strains": [0.0138, -0.0442], "angle_as_laid_between_film_shortest_in_plane_bond_and_face_shortest_repeat_degrees": 27.9, "k_mesh": [4, 2, 1], "electron_barrier_with_HSE06_edges_eV": 3.65, "ceramic_HSE06_gap_on_its_mesh_eV": 6.61, "barrier_range_over_the_middle_atoms_eV": 0.33, "barrier_definition": "The bulk's HSE06 conduction edge, lined up on the electrostatic potential at the slab's middle atoms, less the slab's r²SCAN+rVV10 Fermi level. The range is the span of those atoms' line-ups. That span is between single sites of a thin, relaxed slab, and isn't the mean's error. In 173 test designs the innermost atoms alone moved the mean by at most about 0.25 eV.", "bulk_HSE06_and_r2SCAN_edges_seconds_on_16_CPUs": 3, "structure_relaxed_by_PET_MAD": {"cell_angstrom": [[5.933, 0.0, 0.0], [0.0, 12.586, 0.0], [0.0, 0.0, 26.68]], "elements": ["O", "O", "O", "O", "O", "O", "Mg", "Mg", "Mg", "Mg", "Mg", "Mg", "O", "O", "O", "O", "O", "O", "Mg", "Mg", "Mg", "Mg", "Mg", "Mg", "O", "O", "O", "O", "O", "O", "Mg", "Mg", "Mg", "Mg", "Mg", "Mg", "O", "O", "O", "O", "O", "O", "Mg", "Mg", "Mg", "Mg", "Mg", "Mg", "O", "O", "O", "O", "O", "O", "Mg", "Mg", "Mg", "Mg", "Mg", "Mg", "O", "O", "O", "O", "O", "O", "Mg", "Mg", "Mg", "Mg", "Mg", "Mg", "Pt", "Pt", "Pt", "Pt", "Pt", "Pt", "Pt", "Pt", "Pt", "Pt", "Pt", "Pt", "Pt", "Pt", "Pt", "Pt", "Pt", "Pt", "Pt", "Pt", "Pt", "Pt", "Pt", "Pt", "Pt", "Pt", "Pt", "Pt", "Pt", "Pt", "Pt", "Pt", "Pt", "Pt", "Pt", "Pt", "Pt", "Pt", "Pt", "Pt"], "positions_angstrom": [[5.93, 2.1, 5.5], [5.93, 6.295, 5.5], [5.93, 10.49, 5.5], [2.964, 2.1, 5.5], [2.964, 6.295, 5.5], [2.964, 10.49, 5.5], [5.93, 12.585, 5.569], [5.93, 4.195, 5.569], [5.93, 8.39, 5.569], [2.964, 12.585, 5.569], [2.964, 4.195, 5.569], [2.964, 8.39, 5.569], [1.481, 0.0, 6.916], [1.481, 4.196, 6.916], [1.481, 8.391, 6.916], [4.448, 0.0, 6.916], [4.448, 4.196, 6.916], [4.448, 8.391, 6.916], [1.482, 2.097, 6.87], [1.482, 6.293, 6.87], [1.482, 10.488, 6.87], [4.449, 2.097, 6.87], [4.449, 6.293, 6.87], [4.449, 10.488, 6.87], [0.0, 2.098, 8.44], [0.0, 6.293, 8.44], [0.0, 10.488, 8.44], [2.966, 2.098, 8.44], [2.966, 6.293, 8.44], [2.966, 10.488, 8.44], [0.0, 0.0, 8.44], [0.0, 4.195, 8.44], [0.0, 8.39, 8.44], [2.966, 0.0, 8.44], [2.966, 4.195, 8.44], [2.966, 8.39, 8.44], [1.487, -0.0, 9.846], [1.473, 4.206, 9.916], [1.492, 8.383, 9.917], [4.453, 0.001, 9.866], [4.44, 4.204, 9.91], [4.458, 8.382, 9.915], [1.477, 2.095, 9.888], [1.482, 6.295, 9.924], [1.496, 10.488, 9.892], [4.443, 2.099, 9.888], [4.448, 6.291, 9.916], [4.462, 10.486, 9.896], [5.911, 2.103, 11.378], [5.914, 6.294, 11.46], [5.974, 10.483, 11.385], [2.937, 2.107, 11.376], [2.966, 6.284, 11.455], [3.006, 10.489, 11.393], [5.957, 12.587, 11.378], [5.891, 4.173, 11.44], [5.954, 8.413, 11.46], [2.976, 12.586, 11.383], [2.928, 4.174, 11.455], [3.006, 8.414, 11.449], [1.502, 0.007, 12.686], [1.401, 4.172, 12.833], [1.536, 8.386, 12.809], [4.479, 0.014, 12.73], [4.4, 4.086, 12.822], [4.482, 8.486, 12.848], [1.427, 2.01, 12.793], [1.466, 6.284, 12.911], [1.56, 10.592, 12.806], [4.392, 1.981, 12.784], [4.432, 6.29, 12.879], [4.541, 10.626, 12.823], [8.115, 14.362, 15.271], [5.507, 13.356, 15.119], [9.114, 11.764, 15.189], [6.935, 16.795, 14.917], [10.212, 16.165, 14.892], [7.653, 20.988, 14.882], [5.651, 19.27, 15.222], [8.998, 18.505, 15.174], [6.51, 23.353, 15.222], [10.243, 21.634, 14.925], [9.781, 13.761, 17.231], [7.342, 12.506, 17.18], [4.917, 11.239, 17.239], [8.587, 16.291, 17.158], [6.172, 15.074, 17.102], [9.74, 20.05, 17.23], [7.359, 18.796, 17.244], [5.018, 17.517, 17.178], [8.562, 22.481, 17.071], [6.163, 21.321, 17.159], [7.964, 14.37, 19.217], [5.591, 13.111, 19.217], [9.151, 11.852, 19.217], [6.777, 16.887, 19.217], [10.337, 15.628, 19.217], [7.964, 20.662, 19.217], [5.591, 19.404, 19.217], [9.151, 18.145, 19.217], [6.777, 23.18, 19.217], [10.337, 21.921, 19.217], [9.744, 13.74, 21.18], [7.371, 12.482, 21.18], [4.998, 11.223, 21.18], [8.557, 16.257, 21.18], [6.184, 14.999, 21.18], [9.744, 20.033, 21.18], [7.371, 18.774, 21.18], [4.998, 17.516, 21.18], [8.557, 22.55, 21.18], [6.184, 21.292, 21.18]]}, "structure_relaxed_by_DFT": {"cell_angstrom": [[5.933, 0.0, 0.0], [0.0, 12.586, 0.0], [0.0, 0.0, 26.68]], "elements": ["O", "O", "O", "O", "O", "O", "Mg", "Mg", "Mg", "Mg", "Mg", "Mg", "O", "O", "O", "O", "O", "O", "Mg", "Mg", "Mg", "Mg", "Mg", "Mg", "O", "O", "O", "O", "O", "O", "Mg", "Mg", "Mg", "Mg", "Mg", "Mg", "O", "O", "O", "O", "O", "O", "Mg", "Mg", "Mg", "Mg", "Mg", "Mg", "O", "O", "O", "O", "O", "O", "Mg", "Mg", "Mg", "Mg", "Mg", "Mg", "O", "O", "O", "O", "O", "O", "Mg", "Mg", "Mg", "Mg", "Mg", "Mg", "Pt", "Pt", "Pt", "Pt", "Pt", "Pt", "Pt", "Pt", "Pt", "Pt", "Pt", "Pt", "Pt", "Pt", "Pt", "Pt", "Pt", "Pt", "Pt", "Pt", "Pt", "Pt", "Pt", "Pt", "Pt", "Pt", "Pt", "Pt", "Pt", "Pt", "Pt", "Pt", "Pt", "Pt", "Pt", "Pt", "Pt", "Pt", "Pt", "Pt"], "positions_angstrom": [[5.93, 2.1, 5.5], [5.93, 6.295, 5.5], [5.93, 10.49, 5.5], [2.964, 2.1, 5.5], [2.964, 6.295, 5.5], [2.964, 10.49, 5.5], [5.93, 12.585, 5.569], [5.93, 4.195, 5.569], [5.93, 8.39, 5.569], [2.964, 12.585, 5.569], [2.964, 4.195, 5.569], [2.964, 8.39, 5.569], [1.481, 0.0, 6.916], [1.481, 4.196, 6.916], [1.481, 8.391, 6.916], [4.448, 0.0, 6.916], [4.448, 4.196, 6.916], [4.448, 8.391, 6.916], [1.482, 2.097, 6.87], [1.482, 6.293, 6.87], [1.482, 10.488, 6.87], [4.449, 2.097, 6.87], [4.449, 6.293, 6.87], [4.449, 10.488, 6.87], [0.0, 2.098, 8.44], [0.0, 6.293, 8.44], [0.0, 10.488, 8.44], [2.966, 2.098, 8.44], [2.966, 6.293, 8.44], [2.966, 10.488, 8.44], [0.0, 0.0, 8.44], [0.0, 4.195, 8.44], [0.0, 8.39, 8.44], [2.966, 0.0, 8.44], [2.966, 4.195, 8.44], [2.966, 8.39, 8.44], [1.491, -0.002, 9.853], [1.473, 4.204, 9.92], [1.494, 8.384, 9.927], [4.458, -0.001, 9.888], [4.44, 4.204, 9.916], [4.459, 8.381, 9.924], [1.479, 2.096, 9.873], [1.481, 6.295, 9.912], [1.496, 10.487, 9.881], [4.445, 2.102, 9.869], [4.447, 6.293, 9.905], [4.463, 10.483, 9.881], [5.917, 2.093, 11.365], [5.913, 6.296, 11.46], [5.976, 10.488, 11.386], [2.945, 2.098, 11.367], [2.966, 6.281, 11.456], [3.013, 10.499, 11.39], [5.974, 12.584, 11.368], [5.888, 4.176, 11.421], [5.954, 8.409, 11.459], [2.983, 12.587, 11.373], [2.929, 4.176, 11.444], [3.003, 8.411, 11.435], [1.523, 0.005, 12.676], [1.392, 4.162, 12.81], [1.547, 8.399, 12.811], [4.51, 0.021, 12.777], [4.401, 4.077, 12.821], [4.471, 8.495, 12.84], [1.443, 2.016, 12.771], [1.468, 6.279, 12.891], [1.555, 10.579, 12.796], [4.413, 1.997, 12.732], [4.431, 6.28, 12.872], [4.528, 10.616, 12.786], [7.992, 14.395, 15.258], [5.509, 13.265, 14.989], [9.063, 11.802, 15.089], [6.872, 16.871, 14.879], [10.225, 15.998, 14.875], [7.762, 20.849, 14.886], [5.597, 19.328, 15.215], [9.053, 18.369, 15.186], [6.613, 23.264, 15.236], [10.309, 21.72, 14.893], [9.738, 13.772, 17.111], [7.289, 12.524, 17.11], [4.885, 11.248, 17.111], [8.53, 16.302, 17.101], [6.1, 15.065, 17.034], [9.66, 20.102, 17.111], [7.325, 18.801, 17.146], [4.991, 17.509, 17.097], [8.521, 22.533, 17.053], [6.116, 21.317, 17.106], [7.908, 14.388, 19.099], [5.535, 13.129, 19.099], [9.095, 11.87, 19.099], [6.722, 16.905, 19.099], [10.282, 15.646, 19.099], [7.908, 20.68, 19.099], [5.535, 19.422, 19.099], [9.095, 18.163, 19.099], [6.722, 23.198, 19.099], [10.282, 21.939, 19.099], [9.688, 13.758, 21.062], [7.315, 12.5, 21.062], [4.942, 11.241, 21.062], [8.502, 16.275, 21.062], [6.129, 15.017, 21.062], [9.688, 20.051, 21.062], [7.315, 18.793, 21.062], [4.942, 17.534, 21.062], [8.502, 22.568, 21.062], [6.129, 21.31, 21.062]]}, "run_times": ["search of a film's placings with PET-MAD (112 atoms): 102 s on 16 vCPUs (AMD EPYC).", "r²SCAN+rVV10 relaxation of a slab, 5 runs (40 to 112 atoms): 36 to 274 s each on 16 vCPUs (AMD EPYC, Intel Xeon).", "r²SCAN+rVV10 levels of a slab (112 atoms): 59 s on 16 vCPUs (AMD EPYC)."]}